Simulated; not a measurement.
{"formula": "KTlIn2Te4", "space_group": "I422", "property": "spin–orbit splittings at the band edges", "method": {"name": "r²SCAN with spin–orbit coupling", "program": "dft", "known_error": "In our tests on 11 semiconductors with no atom heavier than tellurium, r²SCAN's split-off energies were typically 5% under the measured ones (in Carrier and Wei, arXiv:cond-mat/0403409), while its gaps are usually too narrow, and its spin splittings have had only one test against measurement (Sakano et al., arXiv:1205.3005)."}, "notes": ["The bands, and so the gap, were made self-consistent with spin–orbit coupling, with no atom moved.", "Coordinates of k are in the reciprocal axes of the conventional cell.", "The remaining notes are on the crystal's structure and ground state.", "The gap in r²SCAN+rVV10 is typically 20 to 30% too narrow, by our tests.", "With spin–orbit coupling a gap in r²SCAN+rVV10 is usually too narrow, so it needn't be nearer the real one than the gap without."], "structure": {"cell": {"a": 8.533, "c": 7.273}, "sites": [["K", "2a", 0, 0, 0], ["Tl", "2b", 0, 0, 0.5], ["In", "4c", 0, 0.5, 0], ["Te", "8j", 0.3207, 0.8207, 0.25]], "relaxed_in": "r²SCAN+rVV10", "starting_structure": "a calculated one from the Open Quantum Materials Database"}, "values": {"r²SCAN_gap_without_the_coupling_eV": 1.51, "r²SCAN_gap_with_the_coupling_eV": 1.31, "valence_top_at": "near k = (0.21, 0.21, 0)", "conduction_bottom_at": "near k = (0.5, 0.5, 0.26)", "valence_spin_splitting_meV": 0, "conduction_spin_splitting_meV": 110}, "ground_state": {"method": "r²SCAN+rVV10", "program": "dft", "energy_above_hull_meV_per_atom": 0, "magnetic_order": "none"}, "notes_on_the_results": {"notes": ["Without the coupling, neither edge is a threefold level that lies clear of the other bands, so no split-off energy is given.", "Spins at the valence edge: the band's two branches lie within 1 meV of each other. The edge is a valley away from the k-points at which time reversal makes them meet, so it has no linear coefficient. Of such points the band comes nearest to the edge at Γ, 110 meV lower, near which its branches part by 2αk, with α of 0.08 eV Å along [0 0 1] and under 0.05 across it.", "Spins at the conduction edge: the band's two branches lie 110 meV apart, with their spins along [0 0 1]. The edge is a valley away from the k-points at which time reversal makes them meet, so it has no linear coefficient."]}, "run_times": {"this_property": ["r²SCAN single point, 2 runs (8 atoms): 7 s (32 k-points) and 16 s (144 k-points) on 4 vCPUs (Intel Xeon).", "r²SCAN single point with band energies, 3 runs (8 atoms, 32 k-points): from 15 s (bands at 38 k-points) to 31 s (bands at 46 k-points) on 4 vCPUs (Intel Xeon), summing to 69 s.", "r²SCAN+SOC single point with band energies (8 atoms, 32 k-points, with a search for the band edges over many further k-points): 21 s on 16 vCPUs (AMD EPYC).", "Together these used 12 vCPU-minutes."]}}